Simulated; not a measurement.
{"formula": "OsSe2", "space_group": "Pa-3", "property": "relaxed structure and ground state", "method": {"name": "RPBE", "program": "dft", "in_general": "The crystal is relaxed with density functional theory in a plane-wave PAW code, using RPBE, a GGA functional, with spin. DFT starts from a learned potential's guess (PET-MAD or PET-OMat) where that lies near the starting structure, and from the starting structure too where the guess goes far. A few collinear magnetic orders are tried wherever a moment survives, and the relaxation keeps the starting symmetry unless such an order lowers it. All this is at 0 K, for perfectly ordered crystals, without zero-point energy, spin–orbit coupling, a Hubbard U or long-range dispersion forces."}, "structure": {"cell": {"a": 6.043}, "sites": [["Os", "4a", 0, 0, 0], ["Se", "8c", 0.3775, 0.3775, 0.3775]], "relaxed_in": "RPBE", "starting_structure": "a measured one from the Crystallography Open Database", "before_relaxation": {"space_group": "Pa-3", "cell": {"a": 5.946}, "sites": [["Os", "4a", 0, 0, 0], ["Se", "8c", 0.382, 0.382, 0.382]]}}, "values": {"volume_Å3_per_atom": 18.39, "density_g_per_cm3": 10.48, "formation_energy_eV_per_atom": -0.051, "band_gap_eV": 0.0, "magnetic_order": "none"}, "measured": ["Measured at an unlisted temperature: a = 5.946 Å (Stassen and Heyding, Canadian Journal of Chemistry, 1968; COD 9012407). The relaxed volume is 5.0% larger. In the measured cell, the relaxed fractional coordinates put every atom within 0.05 Å of its measured place. One Se atom's nearest Se in the measured crystal lies at 2.43 Å, and in the relaxed one those two lie 2.56 Å apart. Either the calculation or the measurement may be at fault, since published coordinates are often much less sure than the cell."], "notes_on_the_results": {"notes": ["Relaxed OsSe₂: space group Pa-3, 12 atoms in the primitive cell, 18.39 Å³ per atom, 10.48 g/cm³", "Neighbours: Os has 6 Se at 2.51 Å [OsSe₆ octahedron, angles 85 to 95°]. Se has 3 Os at 2.51 Å and 1 Se at 2.56 Å.", "Formation energy: −0.051 eV per atom, from hcp Os (space group P6_3/mmc) and trigonal Se (space group P3_121).", "Magnetism: no moments. No lower state came from starting with parallel spins.", "Band gap (RPBE): none, as the valence and conduction bands overlap, by at least 0.17 eV. The density of states at the Fermi level, averaged over about 0.1 eV, is 0.04 per eV per atom."]}, "run_times": {"this_calculation": ["RPBE single point, 5 runs (12 atoms): from 6 s (128 k-points, light settings) to 9 s (432 k-points) on 4 vCPUs (AMD EPYC), summing to 35 s.", "RPBE relaxation (12 atoms, 250 k-points, 5 steps): 15 s on 4 vCPUs (AMD EPYC).", "RPBE single point with band energies, 2 runs (12 atoms, 250 k-points): 8 s (bands at 9 k-points) and 17 s (bands at 69 k-points) on 4 vCPUs (AMD EPYC).", "RPBE single point with band energies (12 atoms, 250 k-points, bands at 196 k-points): 7 s on 16 vCPUs (AMD EPYC).", "Together these used 6.9 vCPU-minutes."]}}